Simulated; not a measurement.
{"formula": "K3YV2O8", "space_group": "P-3m1", "property": "orbital make-up of the electronic states", "method": {"name": "r²SCAN, with Löwdin's projections of the states", "program": "our DFT code", "known_error": "In our tests on 61 crystals, our DFT code and VASP agreed within 0.05 eV on a centre and 1 point on a share nine times in ten, but another choice of orbitals often changes a share by 10 to 60% of itself, and typically moves a centre by 0.1 eV, or by 0.3 for an early metal's d and 0.7 for a metal's p."}, "notes": ["Our DFT code projects the states on free atoms' orbitals, made orthogonal by Löwdin's method, and our own script averages over energy, so counts and shares are approximate.", "A shell's centre is the mean energy of the middle 80% of its filled states, over all its element's atoms, and its marks are the means around their 10% and 90% points. Its count includes its share of the bonds, so a formally empty shell has one too.", "What a shell has below the lowest energy that is counted, as in the 2s bands of N, O and F, is left out, so its count can be short.", "Energies are from the valence-band top, and states are counted down to −12 eV, or −17 for K 3p. A shell may have gaps between its marks, so its centre is a mean and needn't be a level. Weight in a distant band can pull a mark far out, and the centre too.", "The shares of the highest filled and the lowest empty state are means over any states that are degenerate with them. Those within 0.3 eV can differ, since a flatter band nearby can outweigh that state.", "The rest of the states lies in shells that aren't named, such as most elements' outer s, or in no orbital, as between the atoms. Most metals' empty p shells aren't projected on, so their neighbours' counts and shares take in part of that weight.", "The d shell of Y is wide enough to take in part of the neighbours' states, so its weight in the filled states can be too high.", "The remaining notes are on the crystal's structure and ground state.", "A real form can lie above another if it is made at high pressure or temperature. DFT can also misrank two forms, as r²SCAN puts rutile above anatase, and hcp Co above bcc.", "In a chromate or an alkali metal's vanadate, the gap in r²SCAN can be too wide, as four were by 15 to 23% in our tests."], "structure": {"cell": {"a": 5.919, "c": 7.523}, "sites": [["K", "1a", 0, 0, 0], ["K", "2d", "1/3", "2/3", 0.3178], ["Y", "1b", 0, 0, 0.5], ["V", "2d", "1/3", "2/3", 0.7608], ["O", "2d", "1/3", "2/3", 0.9794], ["O", "6i", 0.1751, 0.8249, 0.679]], "relaxed_in": "r²SCAN", "starting_structure": "a measured one from the Crystallography Open Database"}, "values": {"filled_shells": {"K 3p": {"electrons_per_atom": 6.0, "centre_eV": -11.41, "lower_mark_eV": -11.5, "upper_mark_eV": -11.3}, "Y 4d": {"electrons_per_atom": 1.2, "centre_eV": -2.52, "lower_mark_eV": -3.4, "upper_mark_eV": -0.9}, "V 3d": {"electrons_per_atom": 3.0, "centre_eV": -2.76, "lower_mark_eV": -3.3, "upper_mark_eV": -2.1}, "O 2p": {"electrons_per_atom": 4.9, "centre_eV": -1.68, "lower_mark_eV": -3.1, "upper_mark_eV": -0.3}}, "shares_within_0.3_eV_of_the_valence_band_top_percent": {"O 2p": 98, "V 3d": 1, "the rest": 1}, "shares_within_0.3_eV_of_the_conduction_band_bottom_percent": {"V 3d": 65, "O 2p": 19, "Y 4d": 13, "the rest": 4}, "shares_of_the_highest_filled_state_percent": {"O 2p": 99, "the rest": 1}, "shares_of_the_lowest_empty_state_percent": {"V 3d": 65, "Y 4d": 17, "O 2p": 14, "the rest": 4}}, "ground_state": {"method": "r²SCAN", "program": "our DFT code", "energy_above_hull_meV_per_atom": 6, "magnetic_order": "none"}, "notes_on_the_results": {"notes": ["The highest energy at which K 3p holds most of the states is −11.33 eV, and the next band begins 7.85 eV above that.", "The remaining notes are on the crystal's structure and ground state.", "The crystal lies 6 meV per atom above another structure of this formula, one built by analogy with a form of K₃NdV₂O₈, in space group P2_1/m."]}, "run_times": {"this_property": ["Our DFT code, r²SCAN single point with density of states (14 atoms, 100 k-points, 968-point k-mesh for the density of states): 12 s on 16 vCPUs (AMD EPYC)."]}}